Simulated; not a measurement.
{"formula": "K2NaLaF6", "space_group": "P2_1/c", "property": "spin–orbit splittings at the band edges", "method": {"name": "r²SCAN with spin–orbit coupling", "program": "dft", "known_error": "In our tests on 11 semiconductors with no atom heavier than tellurium, r²SCAN's split-off energies were typically 5% under the measured ones (in Carrier and Wei, arXiv:cond-mat/0403409), while its gaps are usually too narrow, and its spin splittings have had only one test against measurement (Sakano et al., arXiv:1205.3005)."}, "notes": ["The bands, and so the gap, were made self-consistent with spin–orbit coupling, with no atom moved.", "The crystal has an inversion, which with time reversal keeps every level twofold, so no band's spins are split.", "Coordinates of k are in the reciprocal axes of the conventional cell.", "The remaining notes are on the crystal's structure and ground state.", "The gap of a halide in r²SCAN is typically 25 to 35% too narrow, by our tests."], "values": {"r²SCAN_gap_without_the_coupling_eV": 7.34, "r²SCAN_gap_with_the_coupling_eV": 7.31, "valence_top_at": "zone-boundary point k = (0.5, 0, 0)", "conduction_bottom_at": "Γ", "valence_spin_splitting_meV": 0, "valence_spin_splitting_coefficient_α_eV_Å": 0, "conduction_spin_splitting_meV": 0, "conduction_spin_splitting_coefficient_α_eV_Å": 0}, "structure": {"cell": {"a": 6.224, "b": 6.39, "c": 10.675, "beta": 124.02}, "sites": [["K", "4e", 0.2257, 0.0527, 0.746], ["Na", "2a", 0, 0, 0], ["La", "2d", 0.5, 0, 0.5], ["F", "4e", 0.1498, 0.2055, 0.4462], ["F", "4e", 0.234, 0.7096, 0.4398], ["F", "4e", 0.3561, 0.0437, 0.2485]], "relaxed_in": "r²SCAN", "starting_structure": "a calculated one from the Alexandria database"}, "ground_state": {"method": "r²SCAN", "program": "dft", "energy_above_hull_meV_per_atom": 76, "magnetic_order": "none"}, "notes_on_the_results": {"notes": ["Without the coupling, neither edge is a threefold level that lies clear of the other bands, so no split-off energy is given."]}, "run_times": {"this_property": ["r²SCAN+SOC single point with band energies (20 atoms, 36 k-points, with a search for the band edges over many further k-points): 26 s on 16 vCPUs (Intel Xeon)."]}}